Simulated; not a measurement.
{"formula": "CuAlTe2", "space_group": "I-42d", "property": "point defect", "of": {"defect": "V on Cu's site"}, "method": {"name": "DD-RSH-CAM supercell at one k-point, with the atoms held where r²SCAN+rVV10 left them after a search in PBEsol, and corrected for its size", "program": "Our DFT code for the hybrid's energies, with VASP 6.6.1 for the search and the defect's orbitals, our DFT code for the band gap and the permittivities, and pydefect 0.10.1 for the correction", "known_error": "Only four levels of V to Ni in semiconductors were checked, which were 0.5 eV from measured ones on average and up to 1.2. Those checks against measurement, and any on this hybrid's levels in the notes, took its energies from VASP, and weren't repeated with our DFT code's, which are used here."}, "notes": ["Charges from +4 to −4 were calculated, in a supercell of 48 atoms whose images lie 11.2 Å apart. There, at one mean-value k-point, away from Γ, VASP relaxed 43 defect structures with PBEsol, and then, with r²SCAN+rVV10, the best at each charge that the defect held. A relaxation stops, often at its first step in the second functional, once it is predicted to gain under 4 meV more in the first or 8 meV in the second, and that gain is counted. One that runs out of steps may have up to 50 meV left. The size correction (after Kumagai and Oba) uses a static permittivity of 9.9 to 10.3 by axis.", "Where V has a partly filled d or f shell, its levels are less sure, since its structures and spins are r²SCAN's, and a hybrid too can misplace such a shell.", "Only the nearest neighbours are listed, so longer bonds may be left out.", "The remaining notes are on the crystal's structure and ground state.", "r²SCAN+rVV10 puts Cu's and Ag's filled d levels too high, so such a compound's gap is typically 0.6 to 1.1 eV too narrow, and can close.", "With spin–orbit coupling a gap in r²SCAN+rVV10 is usually too narrow, so it needn't be nearer the real one than the gap without."], "structure": {"cell": {"a": 6.014, "c": 11.955}, "sites": [["Cu", "4a", 0, 0, 0], ["Al", "4b", 0, 0, 0.5], ["Te", "8d", 0.2408, 0.25, 0.125]], "relaxed_in": "r²SCAN+rVV10", "starting_structure": "a calculated one from the Materials Project"}, "values": {"host_band_gap_eV": 2.58, "stable_charges": [1, 0], "transition_levels": [{"charges": "+1/0", "above_valence_band_eV": 1.79, "below_conduction_band_eV": 0.79}]}, "ground_state": {"method": "r²SCAN+rVV10", "program": "our DFT code", "energy_above_hull_meV_per_atom": 0, "magnetic_order": "none"}, "notes_on_the_results": {"notes": ["VASP then ran DD-RSH-CAM on seven of the defect's structures and on the perfect cell, with the atoms held. Those are the states that were stable in r²SCAN or might become so, and the hybrid hasn't tested any other charge. The valence-band top is the perfect cell's highest level, moved by r²SCAN's step from its k-point to the true top, and the gap of 2.6 eV is DD-RSH-CAM's by our DFT code. These values leave out spin–orbit coupling, which narrows the ground state's gap by 0.16 eV. DD-RSH-CAM's share of exact exchange falls from 100% at short range to 12% at long range, which is the inverse of the crystal's electronic permittivity, and is half way between at 0.4 Å. In our tests DD-RSH-CAM gives Cu₂O its measured gap, but makes those of CuCl, CuBr and CuI 0.5 to 0.8 eV too wide. Our DFT code then ran each of VASP's DD-RSH-CAM supercells again, with its own PAW files, starting from VASP's spins, and sought no other spin. The hybrid's energies and forces, the potentials for its size corrections and the perfect cell's levels are all our DFT code's. VASP's runs give only the shapes and heights of the defect's orbitals, which decide whether a state counts, and the atoms' shares of the spin.", "As the Fermi level rises through the gap, the defect's charge goes from +1 to 0. (+1/0) lies 1.79 eV above the valence-band top and 0.79 eV below the conduction-band bottom. No negative state was found to be stable in the gap (though the crossing (0/−3) lies only 0.01 eV inside the conduction band).", "At a charge of +1, with three unpaired electrons and 96% of the atoms' spin on one V, it has 4 Te at 2.70 to 2.73 Å, where Cu had 4 Te at 2.57 Å. At a charge of 0, with four unpaired electrons and 93% of the atoms' spin on one V, it has 4 Te at 2.68 to 2.73 Å, where Cu had 4 Te at 2.57 Å.", "In DD-RSH-CAM some of the charge is in a band at a charge of +2, so that state is left out.", "Where this defect's charge is −3 or −4, an atom has left its site, or a carrier lies some way off, so the defect has no clear centre. The size correction's point charge is then put at whichever of several places, among the defect's parts, makes the correction largest. One point charge describes so extended a defect only roughly, so those energies and their levels are less sure."]}, "run_times": {"this_property": ["Our DFT code, r²SCAN DFPT permittivity and Born charges with their ground state (8 atoms, 75 k-points, 7×7×7 k-mesh for the density and further k-points of its own for the field's response): 2.1 min on 4 vCPUs (AMD EPYC).", "Our DFT code, RPA@r²SCAN dielectric matrix at one q-point with its ground state (8 atoms, 4 k-points, 902 empty bands, 150 eV screening cutoff): 19 s on 16 vCPUs (AMD EPYC).", "Our DFT code, DD-RSH-CAM single point (8 atoms, 75 k-points): 27 s on 16 vCPUs (AMD EPYC).", "Our DFT code, DD-RSH-CAM's screened stand-in single point with band energies (8 atoms, 75 k-points, bands at 4 k-points): 84 s on 16 vCPUs (Intel Xeon).", "Our DFT code, r²SCAN single point, 2 runs (8 atoms): 8 s (75 k-points) and 12 s (200 k-points) on 4 vCPUs (AMD EPYC).", "Our DFT code, r²SCAN single point with band energies, 3 runs (8 atoms): from 6 s (5×5×5 k-mesh, bands at 4 k-points) to 10 s (75 k-points, bands at 49 k-points) on 4 vCPUs (AMD EPYC), summing to 23 s.", "Our DFT code, HSE06 single point with band energies (8 atoms, 75 k-points, bands at 4 k-points): 73 s on 16 vCPUs (AMD EPYC).", "Our DFT code, r²SCAN DFPT Γ-point phonons, permittivity and Born charges with their ground state (8 atoms, 75 k-points, 7×7×7 k-mesh for the density and further k-points of its own for the field's response): 46 s on 16 vCPUs (AMD EPYC).", "pydefect, finite-size charge corrections, 61 runs: 2 to 4 s each on 4 vCPUs, summing to 2.3 min.", "Our DFT code, DD-RSH-CAM single point of a supercell, 8 runs (48 atoms, 1 k-point): from 4.2 min to 26 min (both of those: spin-polarised) on 4 vCPUs (Intel Xeon), summing to 99 min.", "Its runs, timed or not, include those on the perfect crystal, and the semilocal search for the defect's structures."]}}